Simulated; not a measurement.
{"formula": "HoCo2Si2", "space_group": "I4/mmm", "property": "electron–phonon coupling and superconductivity", "method": {"name": "Harmonic phonons and their coupling to the electrons by linear response in r²SCAN, without spin–orbit coupling, and then the isotropic Eliashberg equations, with an assumed μ* of 0.13, the conventional value (arXiv:cond-mat/9604124), which we take at the phonons' root mean square energy", "program": "our DFT code", "known_error": "In our tests on 39 superconductors it gave 0.3 to 5.5 times the measured transition temperature, and typically 1.3 times, on 20 its λ was typically 1.5 times the value inferred from experiment, and a few metals that hardly superconduct, or don't, got transitions of up to 12 K, but no crystal in those tests has 4f moments."}, "notes": ["The mesh of phonons stands for a supercell 12 Å wide. The electrons' smearing of 0.4 eV, with which the phonons were calculated, can hide a weak charge-density wave. For the sums over the Fermi surface, the phonons and their coupling were interpolated onto a much denser mesh.", "The 4f moments of Ho, which would break the pairs and could remove any transition, are left out.", "A transition temperature of zero means that none was found down to 0.1 K.", "The remaining notes are on the crystal's structure and ground state.", "Ho is calculated as trivalent, with its 4f electrons held in the core, so their moment and levels are left out. Its PAW file is pslibrary's, regenerated with an added f projector that was set by agreement with VASP."], "caution": "Some of these results are doubtful; see the notes after them.", "values": {"electron_phonon_coupling_lambda": 0.18, "lambda_by_the_element_that_moves": {"Ho": 0.05, "Co": 0.07, "Si": 0.06}, "three_lowest_branches_share_of_lambda_percent": 28, "most_strongly_coupled_share_of_the_zone_that_gives_half_of_lambda_percent": 43, "superconducting_temperature_without_4f_moments_K": 0.0, "superconducting_temperature_at_other_mu_star_without_4f_moments_K": {"0.10": 0, "0.16": 0}, "superconducting_temperature_anisotropic_without_4f_moments_K": 0.0, "sommerfeld_coefficient_with_phonon_enhancement_mJ_per_K2_per_mol_of_formula_units": 5.7, "states_of_both_spins_at_fermi_level_per_eV_per_atom": 0.41, "plasma_energy_eV": 4.1, "root_mean_square_fermi_speed_1e6_m_per_s": 0.47, "coupling_weighted_logarithmic_mean_phonon_energy_meV": 24, "coupling_weighted_root_mean_square_phonon_energy_meV": 32, "lambda_times_mean_square_phonon_energy_meV2": 180, "phonon_energy_below_which_half_of_lambda_lies_meV": 25, "highest_phonon_energy_meV": 52}, "structure": {"cell": {"a": 3.836, "c": 9.68}, "sites": [["Ho", "2a", 0, 0, 0], ["Co", "4d", 0, 0.5, 0.25], ["Si", "4e", 0, 0, 0.3713]], "relaxed_in": "r²SCAN", "starting_structure": "a calculated one from the Materials Project"}, "ground_state": {"method": "r²SCAN", "program": "our DFT code", "energy_above_hull_meV_per_atom": 0, "magnetic_order_without_4f_moments": "none"}, "notes_on_the_results": {"notes": ["With an eighth of the points on the mesh for the Fermi surface, λ comes out within 1%. The full mesh's density of states is within 3% of the converged one. The phonons' own mesh wasn't refined. The phonons were calculated directly at none of the wavevectors that would double the primitive cell, so an instability there could be missed."]}, "run_times": {"this_property": ["Our DFT code, r²SCAN single point, 2 runs (5 atoms): 7 s (147 k-points) and 19 s (1,200 k-points) on 4 vCPUs (Intel Xeon).", "Our DFT code, r²SCAN relaxation (5 atoms, 512 k-points, 3 steps): 8 s on 4 vCPUs (Intel Xeon).", "Our DFT code, r²SCAN DFPT electron–phonon coupling with its ground state, Boltzmann resistivity and Eliashberg equations (5 atoms, 9×9×9 k-mesh, 3×3×3 q-mesh, 22×22×22 fine k- and q-mesh): 17 min on 60 vCPUs (Intel Xeon).", "Together these used 17 vCPU-hours."]}}